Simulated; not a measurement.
{"formula": "Ti2AlC", "space_group": "P6_3/mmc", "property": "relaxed structure and ground state", "method": {"name": "PBE0", "program": "dft", "in_general": "The crystal is relaxed with density functional theory in a plane-wave PAW code, using PBE0, a hybrid functional with a quarter of exact exchange, with spin. DFT starts from a learned potential's guess (PET-MAD or PET-OMat) where that lies near the starting structure, and from the starting structure too where the guess goes far. A few collinear magnetic orders are tried wherever a moment survives, and the relaxation keeps the starting symmetry unless such an order lowers it. All this is at 0 K, for perfectly ordered crystals, without zero-point energy, spin–orbit coupling, a Hubbard U or long-range dispersion forces. Here r²SCAN relaxes each crystal first and searches its magnetic orders. PBE0 then relaxes it again on a coarser k-mesh, and its energy is corrected to the usual mesh by the change that r²SCAN shows between the two. In HSE06, where we tested it, that leaves an error of about 2 meV per atom in an insulator, and up to 20 in a metal. Where both functionals give a crystal no moments and a gap of over 0.15 eV, and r²SCAN shows that the coarser mesh displaces its structure, that is corrected in the same way."}, "notes": ["PBE0 began from r²SCAN's result, and ran on a coarser k-mesh. Its energy is corrected to the usual mesh by the change that r²SCAN shows between the two, which in a metal leaves it uncertain by 5 to 20 meV per atom."], "structure": {"cell": {"a": 3.042, "c": 13.664}, "sites": [["Ti", "4f", "1/3", "2/3", 0.583], ["Al", "2c", "1/3", "2/3", 0.25], ["C", "2a", 0, 0, 0]], "relaxed_in": "PBE0", "starting_structure": "a calculated one from the Materials Project", "before_relaxation": {"space_group": "P6_3/mmc", "cell": {"a": 3.057, "c": 13.686}, "sites": [["Ti", "4f", "1/3", "2/3", 0.584], ["Al", "2c", "1/3", "2/3", 0.25], ["C", "2a", 0, 0, 0]]}}, "values": {"volume_Å3_per_atom": 13.69, "density_g_per_cm3": 4.09, "band_gap_eV": 0.0, "magnetic_order": "ferromagnetic", "net_spin_moment_μB_per_formula_unit": 0.23, "largest_atomic_spin_moment_μB": 0.06}, "notes_on_the_results": {"notes": ["Relaxed Ti₂AlC: space group P6_3/mmc, 8 atoms in the primitive cell, 13.69 Å³ per atom, 4.09 g/cm³", "Neighbours: Ti has 3 C at 2.09 Å, 9 Ti (3 at 2.87 and 6 at 3.04 Å) and 3 Al at 2.88 Å. Al has 6 Ti at 2.88 Å and 6 Al at 3.04 Å [anticuboctahedron]. C has 6 Ti at 2.09 Å [CTi₆ octahedron, angles 87 to 93°].", "Formation energy: −0.835 eV per atom, from ω-Ti (space group P6/mmm; PBE0 puts this form 12 meV per atom lower than hcp Ti), fcc Al (space group Fm-3m) and graphite (space group P6_3/mmc).", "Magnetism: ferromagnetic, with a net moment of 0.23 μB per formula unit (μ₀M = 0.050 T). The moments within atomic spheres, whose radii are about 0.4 of each atom's shortest bond and so grow with it, are Ti 0.06 μB. r²SCAN gives smaller moments or none. These came from a start with parallel high spins in PBE0, which ended 3 meV per atom below its run from r²SCAN's state, before any atom moved. Opposed spins of that size weren't tried, so they may lie lower.", "r²SCAN had relaxed the crystal to 13.86 Å³ per atom.", "Band gap (PBE0): none, so it is a metal."]}, "run_times": {"this_calculation": ["r²SCAN single point, 11 runs (8 atoms): from 2 s (128 k-points) to 53 s (1,024 k-points, spin-polarised) on 4 vCPUs, summing to 3.1 min.", "r²SCAN relaxation (8 atoms, 432 k-points, 5 steps): 37 s on 4 vCPUs (Intel Xeon).", "PBE0 single point, 3 runs (8 atoms, 128 k-points): from 38 s to 99 s (spin-polarised) on 16 vCPUs, summing to 3.5 min.", "PBE0 relaxation, 2 runs (8 atoms, 128 k-points, 5 steps): 72 s and 2.3 min (spin-polarised) on 16 vCPUs (AMD EPYC).", "Together these used 2.1 vCPU-hours."]}}